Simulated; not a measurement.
{"step": "Al(N(CH3)2)2(acac)* → Al(N(CH3)2)2* + acac*", "abbreviations": {"acac": "acetylacetonate, C5H7O2"}, "face": "IrAl(110)", "about": "Part of a network of reactions for the thermal atomic layer deposition of IrAl on itself. The slab was cut from the crystal at rev-vdW-DF2's lattice (a = 3.006 Å), and is 6.5 Å thick, with its lowest 50% of atoms held and Al and Ir outermost. In rev-vdW-DF2 it had the lowest surface energy, by only 1 to 3%, of 8 endings of 5 low-index faces that aren't polar, each in its smallest cell, at chemical potentials midway between those of the film's equilibria with its two neighbouring solids. In rev-vdW-DF2's tests of this slab with Cl, CO and an adatom, a finer k-mesh than the energies' moved an energy of adsorption by up to 0.04 eV (2.2%), a wider cell (where the site was the same) by 0.02 eV (1.0%), and more held layers by 0.08 eV (4.1%), where the percentages are of those energies' mean size.", "method": "Plane-wave PAW DFT in our DFT code. rev-vdW-DF2 made the structures and vibrations, from starts that learned potentials proposed, and r²SCAN+rVV10, optB88-vdW and RPBE are single points on those structures. optB88-vdW is close kin to rev-vdW-DF2, so their agreement shows little, and RPBE has no dispersion, so it binds large fragments too weakly. A star marks what is adsorbed. Each fragment is alone in its cell on a clean face, where a film that grows is crowded and rough. Energies are electronic, with no zero-point energy unless they say so. The slab is Al56Ir56, with its lowest 56 atoms held, in a cell of 1.79 nm² by 25 Å, with a dipole correction. Its k-mesh is 2×2 shifted for structures and 2×2 shifted for energies, which are extrapolated from a Gaussian smearing of 0.2 eV. Each energy had a search for lower electronic states. rev-vdW-DF2's also tested for a magnet, and the other methods have spin only where it found one. Wavenumbers are with the slab held still, so by the reduced mass the stretch of a bond to one of its atoms is too low, by up to about half where that atom is much the lighter. Reactants and products are each at their lowest found, and apart, from runs that aren't among those timed here. Free molecules and solids were relaxed in rev-vdW-DF2 too, in cells and meshes of their own, and each method has one cutoff for them and the slab. Atoms count as bonded within 1.22 times the sum of their covalent radii plus 0.1 Å, and hollows of different stacking aren't told apart.", "search": "The learned potential PET-MAD began 32 scans, and refined the lowest, which it also tried at 24 other places. Another learned potential climbed from 32 copies of the lowest tops. DFT tried 4 of the lowest paths, and a lower one may exist. Moves between sites and conformers are taken to be faster than the step. One calculator jumped between all these structures, which is the likely cause of any warning on its trajectory's energy.", "known_errors": ["Against 15 barriers of small molecules on Ru, Rh, Ir and NiAl, derived from measurements (three are those of functionals that match molecular beams, one of them RPBE), the mean absolute error was 0.41 eV (46% of the mean size) in rev-vdW-DF2, 0.50 (55%) in r²SCAN+rVV10, 0.35 (39%) in optB88-vdW and 0.16 (18%) in RPBE. On average rev-vdW-DF2 put the 7 from the gas 0.56 eV (77%) too low, the 5 splittings on the surface 0.29 eV (31%) too low and the 3 recombinations 0.28 eV (22%) too high. In rev-vdW-DF2, 29 differences between them of over 0.2 eV (0.87 on average) were 58% off, and 86% had the right sign. So rev-vdW-DF2 missed our pass mark (0.2 eV and 25%, with differences under 50% off and 85% right in sign). RPBE met it. Trends between faces are barely tested. No measured case had a halogen, a precursor or a large ligand, or was on Mo or a silicide.", "In all 26 whole reactions that were checked against tabulated enthalpies (of metal halides, carbonyls and RuO₄), all four methods put the way from the gaseous precursor to the film too far uphill, by a mean 1.6 to 1.9 eV a molecule (47% to 57% of the mean size). Their spread doesn't show this error, and how it's shared among the steps is unknown.", "A random 162 steps were searched again on PET-MAD alone, about three times as hard and from another seed. In rev-vdW-DF2 its top was over 0.1 eV lower (about 14% of a typical barrier) in 24, and that much higher in 11. Only 10 of the lower ones were converged saddles that lead to the products, and those were at most 0.5 eV lower.", "As a test of the program alone, VASP made r²SCAN+rVV10 single points on the same structures for 1099 steps of smaller fragments without spin. Its barriers differed from our DFT code's by a mean 0.004 eV (0.6% of their mean size), and by at most 0.03."], "outcome": "The top is a saddle that was converged on DFT's forces, with a negative curvature along its mode. DFT relaxations from its two sides gave the structures before and after it. Those could stop at 0.05 eV/Å, so either may be a shelf and no true minimum.", "top_above_the_reactants_eV": {"rev-vdW-DF2": 0.94, "r²SCAN+rVV10": 1.09, "optB88-vdW": 0.92, "RPBE": 0.38, "range": "0.71 eV, 85% of their mean size (0.17 eV without RPBE)"}, "top_above_the_free_molecule_eV": {"rev-vdW-DF2": -1.71, "r²SCAN+rVV10": -2.04, "optB88-vdW": -1.72, "RPBE": 0.62, "range": "2.66 eV, 175% of their mean size (0.33 eV without RPBE)", "signs": "differ, but only by RPBE's"}, "reaction_energy_eV": {"rev-vdW-DF2": 0.19, "r²SCAN+rVV10": 0.36, "optB88-vdW": 0.21, "RPBE": -0.09, "range": "0.45 eV, 212% of their mean size (0.17 eV without RPBE)", "signs": "differ, but only by RPBE's"}, "rates": {"about": "By transition-state theory, at kT/h over the highest in free energy of the top and the two sides, with no tunnelling, diffusion or count of equivalent paths. Where two fragments meet, a constant is per site, and is to be multiplied by both coverages. The adsorbate's atoms vibrate harmonically on a rigid slab, with imaginary modes and those under 50 cm⁻¹ raised to that, which understates the entropy of what is loosely bound.", "°C": [200, 300, 400], "forward": {"rev-vdW-DF2_zero_point_change_to_the_top_eV": -0.08, "rev-vdW-DF2_prefactor_over_the_top_at_300_°C_per_s": "6.7e+14", "log10_rate_constant_per_s": {"rev-vdW-DF2": [5.5, 7.2, 8.5], "r²SCAN+rVV10": [3.9, 5.9, 7.4], "optB88-vdW": [5.7, 7.4, 8.6], "RPBE": [11.5, 12.2, 12.7], "range": [7.6, 6.3, 5.3], "range_without_RPBE": [1.8, 1.5, 1.2]}}, "backward": {"rev-vdW-DF2_zero_point_change_to_the_top_eV": -0.05, "rev-vdW-DF2_prefactor_over_the_top_at_300_°C_per_s": "1.1e+14", "log10_rate_constant_per_s": {"rev-vdW-DF2": [6.4, 7.8, 8.8], "r²SCAN+rVV10": [6.7, 8.0, 9.0], "optB88-vdW": [6.9, 8.2, 9.1], "RPBE": [9.5, 10.3, 10.9], "range": [3.1, 2.5, 2.1], "range_without_RPBE": [0.5, 0.4, 0.3]}}, "from_the_gas": {"about": "Of an ideal gas that is trapped at every collision, and then either leaves or takes this step, on 15 sites a nm².", "collisions_per_site_and_s_at_10_Pa": [5500.0, 5000.0, 4600.0], "log10_chance_per_collision": {"rev-vdW-DF2": [0.0, 0.0, 0.0], "r²SCAN+rVV10": [0.0, 0.0, 0.0], "optB88-vdW": [0.0, 0.0, 0.0], "RPBE": [-14.7, -13.4, -12.5], "range": [14.7, 13.4, 12.5], "range_without_RPBE": [0.0, 0.0, 0.0]}}}, "in_rev-vdW-DF2": {"apart": {"Al(N(CH3)2)2(acac)*": "Al to 1 Al; C to 1 Ir (×3); O to 1 Al (×2); N to 1 Ir", "Al(N(CH3)2)2*": "Al to 2 Al and 2 Ir; N to 1 Al (×2)", "acac*": "C to 1 Ir (×2); O to 1 Al and 1 Ir; O to 1 Al"}, "along_the_path": {"before": {"eV_against_the_top_on_the_structures_mesh": -0.02, "parting_Al1–O15_Å": 2.07, "bonded": "Al to 2 Al and 1 Ir; O to 1 Ir; C to 1 Ir (×2); O to 1 Al; N to 1 Al"}, "top": {"eV_against_the_top_on_the_structures_mesh": 0.0, "parting_Al1–O15_Å": 2.42, "bonded": "Al to 2 Al and 1 Ir; O to 1 Ir; C to 1 Ir (×2); O to 1 Al; N to 1 Al"}, "after": {"eV_against_the_top_on_the_structures_mesh": -0.04, "parting_Al1–O15_Å": 3.08, "bonded": "Al to 1 Al and 1 Ir; O to 1 Ir; C to 1 Ir (×2); O to 1 Al; N to 1 Al"}}, "at_the_top": {"bonds_to_the_slab_Å": {"Al1–Ir(s)": [2.41], "Al1–Al(s)": [2.92, 3.0], "O7–Ir(s)": [2.16], "C8–Ir(s)": [2.19], "C10–Ir(s)": [2.27], "O15–Al(s)": [1.86], "N29–Al(s)": [2.07]}, "own_bonds_Å": {"C2–C6": 1.5, "C6–O7": 1.25, "C6–C8": 1.47, "C8–C10": 1.48, "C10–C11": 1.52, "C10–O15": 1.39, "Al1–N20": 1.81, "C16–N20": 1.45, "N20–C21": 1.45, "Al1–N29": 1.96, "C25–N29": 1.48, "N29–C30": 1.48}, "bader_charge_e": -0.47, "bader_charges_e": {"Al1": 2.25, "C2": 0.01, "C6": 0.84, "O7": -1.08, "C8": -0.13, "C10": 0.43, "C11": 0.01, "O15": -1.33, "C16": 0.35, "N20": -1.38, "C21": 0.36, "C25": 0.29, "N29": -1.47, "C30": 0.29}, "work_function_eV": {"clean": 5.18, "with_it": 4.17}, "d_band_centre_of_the_bonded_atoms_when_clean_eV": -1.7, "largest_move_of_a_slab_atom_Å": 0.46, "wavenumbers_cm-1": "24 50 61 68 73 81 103 107 108 126 137 172 186 187 190 193 200 228 232 238 249 263 268 276 280 291 329 357 381 387 440 450 505 516 558 602 633 650 770 879 880 941 955 967 982 992 1009 1019 1051 1074 1077 1092 1106 1119 1139 1156 1171 1191 1204 1244 1322 1340 1346 1380 1389 1403 1405 1407 1412 1415 1417 1418 1425 1430 1435 1439 1443 1452 1463 1543 2811 2828 2872 2880 2883 2897 2902 2933 2939 2946 2955 2964 2966 2981 2988 2989 3018 3024 3056", "structure_Å": "Al1 0.00 0.00 2.13; C2 3.32 -3.97 4.01; H3 3.36 -3.11 4.71; H4 2.50 -4.64 4.29; H5 4.28 -4.50 4.09; C6 3.14 -3.48 2.61; O7 2.14 -3.90 1.97; C8 4.10 -2.50 2.10; H9 5.04 -2.52 2.67; C10 3.59 -1.13 1.93; C11 4.28 -0.06 2.75; H12 4.06 0.96 2.38; H13 3.87 -0.12 3.78; H14 5.37 -0.20 2.78; O15 2.22 -0.92 1.83; C16 -0.87 -2.30 3.61; H17 -0.08 -3.08 3.64; H18 -1.47 -2.46 2.70; H19 -1.54 -2.46 4.47; N20 -0.32 -0.95 3.63; C21 0.40 -0.69 4.85; H22 0.82 0.33 4.86; H23 1.26 -1.39 5.00; H24 -0.25 -0.79 5.74; C25 -1.40 2.21 3.27; H26 -1.63 3.29 3.25; H27 -1.26 1.88 4.32; H28 -2.28 1.67 2.86; N29 -0.19 1.92 2.46; C30 0.95 2.66 3.05; H31 1.07 2.42 4.12; H32 0.80 3.75 2.96; H33 1.88 2.40 2.51; Al(s) -0.50 2.34 0.46; Al(s) 1.83 -1.12 0.03; Ir(s) -0.55 -0.26 -0.21; Ir(s) 1.93 -3.74 -0.17; Ir(s) 4.36 -2.01 -0.01"}}, "notes": ["Whatever has over nine atoms other than H is in a wider cell than the rest. Each energy is taken against its own cell's clean slab.", "In RPBE the reactant lies above the free molecule at this structure, so that method's rates here mean little.", "No barrier was sought between the gas and its adsorbed state."], "doubts": ["Some of these results are doubtful; see the notes after them."], "notes_on_the_results": {"doubts": ["On a rigid slab the saddle has no imaginary mode, so its lowest one is left out of the rates."]}, "run_times": ["a search for a fragment's poses with the learned potential PET-MAD (145 atoms): 1,099 s on 16 vCPUs (AMD EPYC).", "a search for a step's saddles with the learned potential PET-MAD (145 atoms): 3,066 s on 16 vCPUs (AMD EPYC).", "rev-vdW-DF2 search for a saddle and its ends in our DFT code, with the learned potential PET-MAD choosing the steps, 2 runs (145 atoms): 568 to 5,351 s each on 16 vCPUs (AMD EPYC, Intel Xeon).", "rev-vdW-DF2 relaxation of a slab in our DFT code (112 atoms): 81 s on 16 vCPUs (AMD EPYC).", "rev-vdW-DF2 single point on a slab in our DFT code, with a search for lower electronic states, 3 runs (112 to 145 atoms): 57 to 543 s each on 16 vCPUs (AMD EPYC).", "r²SCAN+rVV10 single point on a slab in our DFT code, with a search for lower electronic states, 2 runs (112 to 145 atoms): 245 to 419 s each on 16 vCPUs (AMD EPYC, Intel Xeon).", "optB88-vdW single point on a slab in our DFT code, with a search for lower electronic states, 2 runs (112 to 145 atoms): 56 to 75 s each on 16 vCPUs (AMD EPYC).", "RPBE single point on a slab in our DFT code, with a search for lower electronic states, 2 runs (112 to 145 atoms): 50 to 84 s each on 16 vCPUs (AMD EPYC, Intel Xeon).", "searches for saddles and their ends with a learned potential, and not DFT (145 atoms): 13 s on one shared H100.", "rev-vdW-DF2 force constants of an adsorbate by finite differences in our DFT code, 6 runs (145 atoms): 843 to 1,686 s each on 16 vCPUs (AMD EPYC, Intel Xeon)."]}